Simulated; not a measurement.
{"formula": "RbPtPb2", "space_group": "Cmcm", "property": "electric field gradients and quadrupole couplings", "method": {"name": "r²SCAN", "program": "dft", "known_error": "These runs use's own PAW data, which differ from the ground state's."}, "notes": ["The gradients are for atoms at rest. Vzz is the tensor's principal value of largest size. A coupling is the size of eQVzz/h, for the isotope's tabulated quadrupole moment Q (Stone, IAEA, INDC(NDS)-0833, 2021).", "Spin–orbit coupling is left out, which can move the gradients at and beside Pt and Pb. In our tests it moved some heavy elements' by next to nothing, and Bi's in Bi₂Se₃ by over half.", "We haven't compared a gradient at Pt and Pb with measurement, so the known error doesn't cover it."], "caution": "Some of these results are doubtful; see the notes after them.", "structure": {"cell": {"a": 4.505, "b": 13.303, "c": 8.131}, "sites": [["Rb", "4c", 0, 0.0447, 0.25], ["Pt", "4c", 0, 0.7747, 0.25], ["Pb", "8f", 0, 0.3348, 0.051]], "relaxed_in": "r²SCAN", "starting_structure": "a calculated one from the Alexandria database"}, "values": {"sites": {"Rb": {"Vzz_1e21_V_per_m2": -4.4, "asymmetry": 0.73, "isotope": "87Rb", "quadrupole_coupling_size_MHz": 14.2, "highest_NQR_line_MHz": 7.71}, "Pt": {"Vzz_1e21_V_per_m2": 12.9, "asymmetry": 0.11, "Vzz_axis": "along b"}, "Pb": {"Vzz_1e21_V_per_m2": 7.22, "asymmetry": 0.41}}}, "ground_state": {"method": "r²SCAN", "program": "dft", "energy_above_hull_meV_per_atom": 0, "magnetic_order": "none"}, "notes_on_the_results": {"notes": ["By Löwdin's projections in the DFT code, Pt's d orbitals hold 9.17 electrons, and dxy + dx²−y² − (dxz + dyz)/2 − dz² is −0.19, with z along the axis of Vzz. These counts move charge from anions to cations, so they compare only between sites with like neighbours, and to about 0.03 electron. A positive imbalance makes Vzz more positive, but uneven p orbitals, which aren't counted, often outweigh it.", "The gradient at Pt is what is left of large parts that cancel.", "At Rb and Pb, a coarser mesh of k-points may change the gradient by up to a quarter, or by 0.04 × 10²¹ V/m² where it is small."]}, "run_times": {"this_property": ["r²SCAN single point with electric field gradients (8 atoms, 1,600 k-points): 2.1 min on 4 vCPUs (Intel Xeon).", "r²SCAN single point with electric field gradients on a coarser k-mesh as a check (8 atoms, 750 k-points): 35 s on 4 vCPUs (Intel Xeon).", "r²SCAN single point (8 atoms, 400 k-points): 33 s on 4 vCPUs (Intel Xeon).", "Together these used 13 vCPU-minutes."]}}